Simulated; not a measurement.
{"material": "PbZrO₃/Sr₀.₅Ca₀.₅ZrO₃ on PbZrO₃(001)", "family": "junctions of perovskite oxides", "design": {"substrate": "PbZrO3", "face": "001", "first": "PbZrO3", "second": "Sr0.5Ca0.5ZrO3"}, "junction": "PbZrO₃/Sr₀.₅Ca₀.₅ZrO₃ on PbZrO₃(001)", "structure": "perovskite", "substrate": "PbZrO₃", "face": "(001)", "method": {"program": "dft", "version": "0.2.0 for most permittivities and relaxations of superlattices", "settings": "PAW at 520 eV. Each layer is relaxed in r²SCAN as a strained bulk crystal. Its band edges are those of a dielectric-dependent hybrid, which is PBE0 with its share of exact exchange set once to the inverse of the layer's electronic permittivity in r²SCAN. r²SCAN adds the shifts from a finer k-mesh and from spin–orbit coupling. The potentials at the atoms of an r²SCAN superlattice line up the two layers, whose middles are held while the interfaces relax, and the barriers are the mean of its two interfaces'."}, "check_against_measurements": {"summary": "The barrier for holes was compared with five measured junctions (Schafranek et al., 2011; Treske et al., 2015; Baniecki et al., 2017; Kim et al., 2019; Hoffmann et al., 2026), which are too few for a verdict. Two of the five are photoemission values that their authors think 0.3 and 0.4 eV too small, and two more junctions were left out since laboratories disagree. Its mean error was 0.58 eV in a value, more than the measured values' mean size of 0.34 eV, and 0.43 eV in a change between two junctions, which beats predicting no change (0.73 eV) only through one of the five. Two barriers calculated as 1.1 eV were measured as 0.16 and 0.30 eV, and one calculated as −0.54 eV as 0.15 eV. HSE06, which hadn't been chosen beforehand, did better on the same five, with 0.37 eV in a value and 0.16 eV in a change. The barrier for electrons did worse than predicting no change, with a mean error of 1.2 eV on six junctions, whose values were derived from valence offsets and gaps, or from tunnelling fits that their authors call underestimates (Kim et al., 2017 and 2019; Cho et al., 2021). Alloys and the gaps are unchecked.", "properties": {"barrier for holes": {"bar": "missed, with too few cases, an error in a change of 0.43 eV, against a bar of 0.35 and 0.73 for predicting no change, and an error in a value of 0.58 eV, against a bar of 0.17", "least_change_taken_as_resolved": "0.75 eV"}}, "failed": {"barrier for electrons": "an error in a change of 0.83 eV, against a bar of 0.13 and 0.27 for predicting no change"}}, "warnings": "An alloy is one small ordered cell, the interfaces are undoped, and the atoms don't vibrate. Whether a layer could be grown, or would relax its strain, separate or take another structure, is untested. Each bulk layer keeps a centre of inversion, so a ferroelectric is calculated unpolarised. The superlattice's free planes can polarise. In five junctions with a titanate, barring their moves in the plane changed the r²SCAN line-up by up to 0.05 eV. Relaxed in the DFT code's r²SCAN, eleven alloys' lattice constants lay from 0.1% below to 0.8% above the interpolated ones, so an alloy's strains can be out by that much. Two B cations in equal amounts are in rock-salt order, whose gap may be far from a random alloy's. The layers share an AO plane at one interface and a BO₂ plane at the other, and the barriers are the mean of the two. Those planes leave no charge even where the cations' valences differ, so any electron gas is left out.", "definitions": "The barrier for electrons is the second layer's conduction edge less the first's, and that for holes is the first's valence edge less the second's. Of the four methods, the last is the result, and the only one that the check against measurements speaks of. The substrate only sets the lattice in the plane. Strain is positive under tension, against a lattice that in an alloy is interpolated linearly between calculated ones.", "barriers_from_the_first_layer_into_the_second_eV": {"r²SCAN": {"electrons": 0.504, "holes": 0.666}, "HSE06": {"electrons": 0.667, "holes": 0.965}, "dielectric-dependent hybrid": {"electrons": 0.862, "holes": 1.257}, "that hybrid with spin–orbit coupling": {"electrons": 1.198, "holes": 1.239}}, "calculated_alignment": "straddling (type I)", "layers": [{"material": "PbZrO₃", "is_an_ordered_model_of_an_alloy": false, "strains_along_the_cell_vectors_in_the_plane_percent": [0.0, 0.0], "principal_strains_in_the_plane_percent": [0.0, 0.0], "strain_along_the_growth_percent": -0.1, "mean_bonds_A": {"Zr–O": 2.107}, "mean_B_O_B_angles_degrees": {"in the plane": 157.4, "across the plane": 157.4}, "electronic_permittivity_r2scan": 5.93, "share_of_exact_exchange": 0.169, "orbitals_of_the_edges_r2scan": {"valence": {"O 2p": 0.764, "Pb 6s": 0.226, "Pb 6p": 0.005}, "conduction": {"O 2s": 0.13, "O 2p": 0.056, "Zr 4s": 0.01, "Zr 5s": 0.012, "Zr 4d": 0.181, "Pb 6p": 0.611}}, "gap_eV": {"r²SCAN": 3.12, "HSE06": 3.706, "dielectric-dependent hybrid": 3.826, "that hybrid with spin–orbit coupling": 3.495}, "structure_before_relaxing_A": {"symbols": ["O", "O", "O", "O", "O", "O", "O", "O", "O", "O", "O", "O", "Zr", "Zr", "Zr", "Zr", "Pb", "Pb", "Pb", "Pb"], "cell": [[5.846, 0.0, 0.0], [0.0, 5.846, 0.0], [0.0, 0.0, 8.267]], "positions": [[1.31535, 1.60765, -0.206687], [4.23835, 1.31535, 0.206687], [1.60765, 4.53065, -0.206687], [4.53065, 4.23835, 0.206687], [0.292283, 0.0, 2.06675], [2.630717, 2.923, 2.06675], [1.31535, 1.60765, 4.340187], [4.23835, 1.31535, 3.926813], [1.60765, 4.53065, 4.340187], [4.53065, 4.23835, 3.926813], [-0.292283, 0.0, 6.20025], [3.215283, 2.923, 6.20025], [0.0, 0.0, 0.0], [2.923, 2.923, 0.0], [0.0, 0.0, 4.1335], [2.923, 2.923, 4.1335], [2.923, 0.0, 2.06675], [0.0, 2.923, 2.06675], [2.923, 0.0, 6.20025], [0.0, 2.923, 6.20025]]}, "structure_after_relaxing_A": {"symbols": ["O", "O", "O", "O", "O", "O", "O", "O", "O", "O", "O", "O", "Zr", "Zr", "Zr", "Zr", "Pb", "Pb", "Pb", "Pb"], "cell": [[5.846, 0.0, 0.0], [0.0, 5.846, 0.0], [0.0, 0.0, 8.258414]], "positions": [[1.268742, 1.652184, 7.945999], [4.191742, 1.270816, 0.312415], [1.654258, 4.575184, 7.945999], [4.577258, 4.193816, 0.312415], [0.409885, 0.046191, 2.064603], [2.513115, 2.969191, 2.064603], [1.268742, 1.652184, 4.441622], [4.191742, 1.270816, 3.816792], [1.654258, 4.575184, 4.441622], [4.577258, 4.193816, 3.816792], [5.436115, -0.046191, 6.19381], [3.332885, 2.876809, 6.19381], [0.0, -0.0, 0.0], [2.923, 2.923, 0.0], [0.0, -0.0, 4.129207], [2.923, 2.923, 4.129207], [2.966443, -0.073087, 2.064603], [-0.043443, 2.849913, 2.064603], [2.879557, 0.073087, 6.19381], [0.043443, 2.996087, 6.19381]]}}, {"material": "Sr₀.₅Ca₀.₅ZrO₃", "is_an_ordered_model_of_an_alloy": true, "strains_along_the_cell_vectors_in_the_plane_percent": [1.81, 1.81], "principal_strains_in_the_plane_percent": [1.81, 1.81], "strain_along_the_growth_percent": -0.95, "mean_bonds_A": {"Zr–O": 2.116}, "mean_B_O_B_angles_degrees": {"in the plane": 152.5, "across the plane": 148.4}, "electronic_permittivity_r2scan": 4.26, "share_of_exact_exchange": 0.235, "orbitals_of_the_edges_r2scan": {"valence": {"O 2p": 0.99, "Zr 4p": 0.009}, "conduction": {"O 2p": 0.026, "Zr 4d": 0.973}}, "gap_eV": {"r²SCAN": 4.29, "HSE06": 5.338, "dielectric-dependent hybrid": 5.945, "that hybrid with spin–orbit coupling": 5.932}, "structure_before_relaxing_A": {"symbols": ["O", "O", "O", "O", "O", "O", "O", "O", "O", "O", "O", "O", "Zr", "Zr", "Zr", "Zr", "Sr", "Ca", "Sr", "Ca"], "cell": [[5.846, 0.0, 0.0], [0.0, 5.846, 0.0], [0.0, 0.0, 8.033016]], "positions": [[1.31535, 1.60765, -0.200836], [4.23835, 1.31535, 0.200836], [1.60765, 4.53065, -0.200836], [4.53065, 4.23835, 0.200836], [0.292285, 0.0, 2.008254], [2.630715, 2.923, 2.008254], [1.31535, 1.60765, 4.217344], [4.23835, 1.31535, 3.815673], [1.60765, 4.53065, 4.217344], [4.53065, 4.23835, 3.815673], [-0.292285, 0.0, 6.024762], [3.215285, 2.923, 6.024762], [0.0, 0.0, 0.0], [2.923, 2.923, 0.0], [0.0, 0.0, 4.016508], [2.923, 2.923, 4.016508], [2.923, 0.0, 2.008254], [0.0, 2.923, 2.008254], [2.923, 0.0, 6.024762], [0.0, 2.923, 6.024762]]}, "structure_after_relaxing_A": {"symbols": ["O", "O", "O", "O", "O", "O", "O", "O", "O", "O", "O", "O", "Zr", "Zr", "Zr", "Zr", "Sr", "Ca", "Sr", "Ca"], "cell": [[5.846, 0.0, 0.0], [0.0, 5.846, 0.0], [0.0, 0.0, 8.042543]], "positions": [[1.21379, 1.712267, 7.605642], [4.151433, 1.227863, 0.308643], [1.694567, 4.618137, 7.7339], [4.63221, 4.133733, 0.436901], [0.476222, 0.2798, 2.010636], [2.341506, 2.98878, 2.010636], [1.21379, 1.712267, 4.458173], [4.151433, 1.227863, 3.712629], [1.694567, 4.618137, 4.329914], [4.63221, 4.133733, 3.58437], [5.369778, -0.2798, 6.031907], [3.504494, 2.85722, 6.031907], [0.0, 0.0, -0.0], [2.923, 2.923, -0.0], [0.0, 0.0, 4.021271], [2.923, 2.923, 4.021271], [2.95673, -0.204445, 2.010636], [-0.043497, 2.698613, 2.010636], [2.88927, 0.204445, 6.031907], [0.043497, 3.147387, 6.031907]]}}], "superlattice": {"thicknesses_A": {"PbZrO₃": 22.7, "Sr₀.₅Ca₀.₅ZrO₃": 26.1}, "atoms_held": [1, 3, 6, 8, 11, 14, 17, 20, 23, 26, 29, 31, 34, 36, 39, 42, 45, 48, 51, 53, 56, 59, 63, 66, 70, 73, 76, 79, 82, 85, 89, 92, 95, 98, 102, 105, 108, 111, 115, 118], "structure_before_relaxing_A": {"symbols": ["O", "O", "O", "O", "O", "O", "O", "O", "O", "O", "O", "O", "O", "O", "O", "O", "O", "O", "O", "O", "O", "O", "O", "O", "O", "O", "O", "O", "O", "O", "O", "O", "O", "Zr", "Zr", "Zr", "Zr", "Zr", "Zr", "Zr", "Zr", "Zr", "Zr", "Zr", "Pb", "Pb", "Pb", "Pb", "Pb", "Pb", "Pb", "Pb", "Pb", "Pb", "Pb", "O", "O", "O", "O", "O", "O", "O", "O", "O", "O", "O", "O", "O", "O", "O", "O", "O", "O", "O", "O", "O", "O", "O", "O", "O", "O", "O", "O", "O", "O", "O", "O", "O", "O", "O", "O", "O", "O", "O", "Zr", "Zr", "Zr", "Zr", "Zr", "Zr", "Zr", "Zr", "Zr", "Zr", "Zr", "Zr", "Zr", "Sr", "Sr", "Sr", "Ca", "Ca", "Ca", "Sr", "Sr", "Sr", "Sr", "Ca", "Ca", "Ca"], "cell": [[5.846, 0.0, 0.0], [0.0, 5.846, 0.0], [0.0, 0.0, 48.848903]], "positions": [[1.268742, 1.652184, 48.536488], [1.268742, 1.652184, 7.945999], [1.268742, 1.652184, 16.204413], [4.191742, 1.270816, 8.570829], [4.191742, 1.270816, 16.829243], [1.654258, 4.575184, 48.536488], [1.654258, 4.575184, 7.945999], [1.654258, 4.575184, 16.204413], [4.577258, 4.193816, 8.570829], [4.577258, 4.193816, 16.829243], [0.409885, 0.046191, 2.064603], [0.409885, 0.046191, 10.323017], [0.409885, 0.046191, 18.581431], [2.513115, 2.969191, 2.064603], [2.513115, 2.969191, 10.323017], [2.513115, 2.969191, 18.581431], [1.268742, 1.652184, 4.441622], [1.268742, 1.652184, 12.700036], [1.268742, 1.652184, 20.95845], [4.191742, 1.270816, 3.816792], [4.191742, 1.270816, 12.075206], [4.191742, 1.270816, 20.33362], [1.654258, 4.575184, 4.441622], [1.654258, 4.575184, 12.700036], [1.654258, 4.575184, 20.95845], [4.577258, 4.193816, 3.816792], [4.577258, 4.193816, 12.075206], [4.577258, 4.193816, 20.33362], [5.436115, 5.799809, 6.19381], [5.436115, 5.799809, 14.452224], [3.332885, 2.876809, 6.19381], [3.332885, 2.876809, 14.452224], [3.332885, 2.876809, 22.710638], [-0.0, -0.0, 0.0], [-0.0, -0.0, 8.258414], [-0.0, -0.0, 16.516828], [2.923, 2.923, 8.258414], [2.923, 2.923, 16.516828], [-0.0, -0.0, 4.129207], [-0.0, -0.0, 12.387621], [-0.0, -0.0, 20.646035], [2.923, 2.923, 4.129207], [2.923, 2.923, 12.387621], [2.923, 2.923, 20.646035], [2.966443, 5.772913, 2.064603], [2.966443, 5.772913, 10.323017], [2.966443, 5.772913, 18.581431], [5.802557, 2.849913, 2.064603], [5.802557, 2.849913, 10.323017], [5.802557, 2.849913, 18.581431], [2.879557, 0.073087, 6.19381], [2.879557, 0.073087, 14.452224], [0.043443, 2.996087, 6.19381], [0.043443, 2.996087, 14.452224], [0.043443, 2.996087, 22.710638], [1.21379, 1.712267, 24.284373], [1.21379, 1.712267, 32.326916], [1.21379, 1.712267, 40.369459], [4.151433, 1.227863, 25.029917], [4.151433, 1.227863, 33.07246], [4.151433, 1.227863, 41.115003], [4.151433, 1.227863, 0.308643], [1.694567, 4.618137, 24.412631], [1.694567, 4.618137, 32.455174], [1.694567, 4.618137, 40.497717], [4.63221, 4.133733, 25.158175], [4.63221, 4.133733, 33.200718], [4.63221, 4.133733, 41.243261], [4.63221, 4.133733, 0.436901], [0.476222, 0.2798, 26.73191], [0.476222, 0.2798, 34.774453], [0.476222, 0.2798, 42.816996], [2.341506, 2.98878, 26.73191], [2.341506, 2.98878, 34.774453], [2.341506, 2.98878, 42.816996], [1.21379, 1.712267, 29.179447], [1.21379, 1.712267, 37.22199], [1.21379, 1.712267, 45.264533], [4.151433, 1.227863, 28.433903], [4.151433, 1.227863, 36.476446], [4.151433, 1.227863, 44.518989], [1.694567, 4.618137, 29.051188], [1.694567, 4.618137, 37.093731], [1.694567, 4.618137, 45.136274], [4.63221, 4.133733, 28.305644], [4.63221, 4.133733, 36.348187], [4.63221, 4.133733, 44.39073], [5.369778, 5.5662, 22.710638], [5.369778, 5.5662, 30.753181], [5.369778, 5.5662, 38.795724], [5.369778, 5.5662, 46.838267], [3.504494, 2.85722, 30.753181], [3.504494, 2.85722, 38.795724], [3.504494, 2.85722, 46.838267], [-0.0, -0.0, 24.721274], [-0.0, -0.0, 32.763817], [-0.0, -0.0, 40.80636], [2.923, 2.923, 24.721274], [2.923, 2.923, 32.763817], [2.923, 2.923, 40.80636], [2.923, 2.923, 0.0], [-0.0, -0.0, 28.742545], [-0.0, -0.0, 36.785088], [-0.0, -0.0, 44.827631], [2.923, 2.923, 28.742545], [2.923, 2.923, 36.785088], [2.923, 2.923, 44.827631], [2.95673, 5.641555, 26.73191], [2.95673, 5.641555, 34.774453], [2.95673, 5.641555, 42.816996], [5.802503, 2.698613, 26.73191], [5.802503, 2.698613, 34.774453], [5.802503, 2.698613, 42.816996], [2.88927, 0.204445, 22.710638], [2.88927, 0.204445, 30.753181], [2.88927, 0.204445, 38.795724], [2.88927, 0.204445, 46.838267], [0.043497, 3.147387, 30.753181], [0.043497, 3.147387, 38.795724], [0.043497, 3.147387, 46.838267]]}, "structure_after_relaxing_A": {"symbols": ["O", "O", "O", "O", "O", "O", "O", "O", "O", "O", "O", "O", "O", "O", "O", "O", "O", "O", "O", "O", "O", "O", "O", "O", "O", "O", "O", "O", "O", "O", "O", "O", "O", "Zr", "Zr", "Zr", "Zr", "Zr", "Zr", "Zr", "Zr", "Zr", "Zr", "Zr", "Pb", "Pb", "Pb", "Pb", "Pb", "Pb", "Pb", "Pb", "Pb", "Pb", "Pb", "O", "O", "O", "O", "O", "O", "O", "O", "O", "O", "O", "O", "O", "O", "O", "O", "O", "O", "O", "O", "O", "O", "O", "O", "O", "O", "O", "O", "O", "O", "O", "O", "O", "O", "O", "O", "O", "O", "O", "Zr", "Zr", "Zr", "Zr", "Zr", "Zr", "Zr", "Zr", "Zr", "Zr", "Zr", "Zr", "Zr", "Sr", "Sr", "Sr", "Ca", "Ca", "Ca", "Sr", "Sr", "Sr", "Sr", "Ca", "Ca", "Ca"], "cell": [[5.846, 0.0, 0.0], [0.0, 5.846, 0.0], [0.0, 0.0, 48.848903]], "positions": [[1.248858, 1.643489, 48.408201], [1.268742, 1.652184, 7.945999], [1.266675, 1.654108, 16.191642], [4.191742, 1.270816, 8.570829], [4.201386, 1.28026, 16.807383], [1.597721, 4.511541, 48.46245], [1.654258, 4.575184, 7.945999], [1.645739, 4.568649, 16.219053], [4.577258, 4.193816, 8.570829], [4.581314, 4.192349, 16.80747], [0.303787, -0.163855, 2.051737], [0.409885, 0.046191, 10.323017], [0.371925, 0.17309, 18.579372], [2.630802, 2.728016, 2.053057], [2.513115, 2.969191, 10.323017], [2.510112, 2.781452, 18.572263], [1.360035, 1.548061, 4.4574], [1.268742, 1.652184, 12.700036], [1.307843, 1.618803, 20.976261], [4.203951, 1.256239, 3.883596], [4.191742, 1.270816, 12.075206], [4.195386, 1.278574, 20.35987], [1.566118, 4.471551, 4.443785], [1.654258, 4.575184, 12.700036], [1.662147, 4.587777, 20.931875], [4.563147, 4.185644, 3.868503], [4.577258, 4.193816, 12.075206], [4.55615, 4.221351, 20.348365], [5.433929, 5.722595, 6.197127], [5.436115, 5.799809, 14.452224], [3.338688, 2.80422, 6.196663], [3.332885, 2.876809, 14.452224], [3.305472, 2.815984, 22.687261], [0.001875, 0.06665, -0.033838], [0.0, 0.0, 8.258414], [-0.000376, -0.014985, 16.506549], [2.923, 2.923, 8.258414], [2.933124, 2.952337, 16.509814], [0.006447, 0.052948, 4.14455], [0.0, 0.0, 12.387621], [0.0076, -0.049114, 20.643472], [2.920944, 2.972802, 4.140491], [2.923, 2.923, 12.387621], [2.929455, 2.975155, 20.637815], [2.99345, 6.098399, 2.077785], [2.966443, 5.772913, 10.323017], [2.978696, 5.977242, 18.596082], [5.779706, 3.196938, 2.058464], [5.802557, 2.849913, 10.323017], [5.841673, 2.736136, 18.560174], [2.888563, 0.187436, 6.187929], [2.879557, 0.073087, 14.452224], [0.036638, 3.108866, 6.190806], [0.043443, 2.996087, 14.452224], [0.059758, 2.754968, 22.697175], [1.314911, 1.645202, 24.398256], [1.21379, 1.712267, 32.326916], [1.214419, 1.711737, 40.362123], [4.247492, 1.310422, 25.089901], [4.151433, 1.227863, 33.07246], [4.150583, 1.230248, 41.111637], [4.11196, 1.171799, 0.201912], [1.756065, 4.659128, 24.468998], [1.694567, 4.618137, 32.455174], [1.691561, 4.617867, 40.493024], [4.623163, 4.178363, 25.173321], [4.63221, 4.133733, 33.200718], [4.628692, 4.137127, 41.244309], [4.607812, 4.124271, 0.250953], [0.481529, 0.262725, 26.747162], [0.476222, 0.2798, 34.774453], [0.479362, 0.286695, 42.810101], [2.335279, 2.995527, 26.748947], [2.341506, 2.98878, 34.774453], [2.333535, 2.990955, 42.810301], [1.218973, 1.707591, 29.181058], [1.21379, 1.712267, 37.22199], [1.20223, 1.724318, 45.258373], [4.165381, 1.237274, 28.438062], [4.151433, 1.227863, 36.476446], [4.14584, 1.232969, 44.498048], [1.69688, 4.616783, 29.07387], [1.694567, 4.618137, 37.093731], [1.690715, 4.624626, 45.124225], [4.633639, 4.132757, 28.310347], [4.63221, 4.133733, 36.348187], [4.624284, 4.141196, 44.395824], [5.424267, 5.974787, 22.698891], [5.364385, 5.562699, 30.758685], [5.369778, 5.5662, 38.795724], [5.373433, 5.588784, 46.823837], [3.508638, 2.853604, 30.758619], [3.504494, 2.85722, 38.795724], [3.493512, 2.826451, 46.824637], [0.025529, -0.068119, 24.747065], [0.0, 0.0, 32.763817], [-0.001135, 0.00278, 40.802464], [2.944098, 2.922403, 24.756547], [2.923, 2.923, 32.763817], [2.920262, 2.923592, 40.802078], [2.911622, 2.97927, -0.03634], [0.001227, -0.01127, 28.752644], [0.0, 0.0, 36.785088], [-0.00053, 0.013301, 44.815158], [2.923295, 2.929692, 28.751055], [2.923, 2.923, 36.785088], [2.912465, 2.923445, 44.815664], [2.959568, 5.673324, 26.730822], [2.95673, 5.641555, 34.774453], [2.955362, 5.640314, 42.810128], [5.792891, 2.647301, 26.751621], [5.802503, 2.698613, 34.774453], [5.793857, 2.7049, 42.819681], [2.894128, 0.181367, 22.665822], [2.890284, 0.209432, 30.759033], [2.88927, 0.204445, 38.795724], [2.894124, 0.204166, 46.830465], [0.044918, 3.142585, 30.756113], [0.043497, 3.147387, 38.795724], [0.031163, 3.192077, 46.845563]]}}, "run_times": ["r²SCAN relaxation of a strained layer in the DFT code, 4 runs (20 atoms): 27 to 74 s each on 16 vCPUs (AMD EPYC, Intel Xeon).", "r²SCAN bands and permittivity of a strained layer in the DFT code, 2 runs (20 atoms): 96 to 106 s each on 16 vCPUs (Intel Xeon).", "r²SCAN, HSE06, dielectric-dependent hybrid and spin–orbit levels of a strained layer in the DFT code, 2 runs (20 atoms): 105 to 203 s each on 16 vCPUs (AMD EPYC, Intel Xeon).", "r²SCAN relaxation of the superlattice (120 atoms): 343 s on 16 vCPUs (Intel Xeon)."]}